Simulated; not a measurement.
{"formula": "Na2TlIrF8", "space_group": "Cmmm", "property": "effective masses", "method": {"name": "r²SCAN without spin–orbit coupling or phonons, as the bare bands' conductivity masses, averaged over each edge's carriers at 300 K", "program": "The DFT code and BoltzTraP2 26.3.1"}, "notes": ["A carrier's mass is the harmonic mean over directions.", "The distance to the next band is the least at one k-point, among the states within 0.1 eV of the edge.", "A density-of-states mass gives the effective density of states at 300 K, and can lie under the conductivity mass where a band isn't parabolic.", "Spin–orbit coupling on its heavy atoms can change the masses markedly.", "Values are capped at 50 mₑ. A heavier mass is only rough, and the interpolation's noise can make it far too light.", "Coordinates of k are in the reciprocal axes of the conventional cell.", "The remaining notes are on the crystal's structure and ground state.", "With spin–orbit coupling a gap in r²SCAN is usually too narrow, so it needn't be nearer the real one than the gap without."], "caution": "Some of these results are doubtful; see the notes after them.", "structure": {"cell": {"a": 6.995, "b": 7.165, "c": 6.87}, "sites": [["Na", "4k", 0, 0, 0.2631], ["Tl", "2b", 0.5, 0, 0], ["Ir", "2c", 0.5, 0, 0.5], ["F", "4g", 0.1991, 0, 0], ["F", "4h", 0.2152, 0, 0.5], ["F", "8n", 0, 0.3211, 0.2764]], "relaxed_in": "r²SCAN", "starting_structure": "a calculated one from the Alexandria database"}, "values": {"electron_mass_mₑ": 1.8, "electron_masses_by_direction_mₑ": {"along a": 0.88, "along b": 2.2, "along c": 13}, "electron_density_of_states_mass_mₑ": 2.5, "effective_density_of_conduction_states_at_300_K_per_cm3": 9.9e+19, "conduction_bottom_at": "zone-boundary point k = (0, 0, 0.5)", "distance_to_the_next_conduction_band_eV": 2.0, "hole_mass_mₑ": "over 50", "hole_masses_by_direction_mₑ": {"along a": 26, "along b": "over 50", "along c": "over 50"}, "hole_density_of_states_mass_mₑ": 32, "effective_density_of_valence_states_at_300_K_per_cm3": 4.6e+21, "valence_top_at": "Γ", "distance_to_the_next_valence_band_eV": 0.08}, "ground_state": {"method": "r²SCAN", "program": "dft", "energy_above_hull_meV_per_atom": 62, "magnetic_order": "none"}, "notes_on_the_results": {"notes": ["The valence band comes within 0.02 eV of its top at the zone-boundary point k = (0, 0, 0.5) too.", "Holes, whose edge lies at Γ: 26.3 mₑ along a, 440 along b and 2200 along c, with a harmonic mean of 74. Their band comes within 0.02 eV of that edge at the zone-boundary point k = (0, 0, 0.5), where the gap counts as direct. Their density-of-states mass, with all bands and valleys, is 32.2 mₑ. At the edge's own wavevector, the next band lies 0.08 eV lower. Among the states within 0.1 eV of the edge, that vertical distance is no smaller.", "HSE06 puts the conduction bottom at Γ, so the electrons' masses may differ from these.", "The gap of these bands, 0.53 eV, is well under HSE06's with spin–orbit coupling, 1.33, so their edges may be other states than the real ones, or have other shapes.", "The remaining notes are on the crystal's structure and ground state.", "The crystal's relaxation began in space group P2/m with 12 atoms in the primitive cell, and ended within 0.03 Å of the higher symmetry of space group Cmmm.", "In our tests on compounds of Rh, Ir, Pd, Pt or Au with oxygen or a halogen, so narrow a gap in r²SCAN was typically 45 to 65% narrower than HSE06's, which may itself be too wide."], "on_the_method": {"known_error": "We have no test on bands as narrow as its holes', whose masses depend strongly on the functional, and whose real carriers often hop as small polarons."}}, "run_times": {"this_property": ["r²SCAN single point with band energies, 5 runs (12 atoms, 144 k-points): from 5 s (bands at 96 k-points) to 10 s (bands at 256 k-points) on 16 vCPUs, summing to 30 s.", "BoltzTraP2, band interpolation and Boltzmann transport (12 atoms, 3 bands, 512 irreducible k-points): 7 s on 4 vCPUs (AMD EPYC).", "Together these used 8.5 vCPU-minutes."]}}